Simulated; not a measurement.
{"film": "amorphous In–Ga–Zn oxide (In:Ga:Zn = 5:1:3)", "defect": "one added H", "series": "Added H atoms in amorphous In–Ga–Zn oxide (In:Ga:Zn = 5:1:3), from site to site", "method": "Plane-wave PAW DFT in our DFT code, at the one k-point (¼, ¼, ¼) and at the film's own fixed lattice. r²SCAN found the structures, with the middle of a smooth cutoff at 330 eV in the searches and then at 540 eV. HSE06, DD-PBE0 and HISS are single points at those structures, at 510 eV. DD-PBE0 has 1/ε∞ = 0.255 of exact exchange, by the film's calculated ε∞, and HISS is a double range-separated hybrid. An even number of electrons was relaxed without spin, and then tested for a lower magnetic state in r²SCAN, but in the hybrids only at saddles with a narrow gap. \"HSE06, relaxed\" is no single point, but has each structure converged again in HSE06. At each charge DFT relaxed starting structures about the site, and for a full shell that stayed there a learned potential proposed more. The lowest form at the site was taken, which needn't be the lowest in the cell. Where hops were searched, it then settled, step by step, into any lower minimum that it reaches with its electrons kept, either over less than 0.2 eV or, if that minimum is no hop away, by a way no higher than its lowest hop. Values are for the settled form unless they say otherwise. H was searched throughout one sphere, of radius 3.5 Å about an O, so its forms lie at different places. At +1 it's a hydroxyl. At −1 it was searched as H⁻ on metal, and separately as a hydroxyl beside two electrons that metals trap within 4.2 Å of the H, and a level takes the lower of those in each method unless it says otherwise. That second search mostly began by drawing two metals together as the O between them made way. It had no learned potential, hops or settling, so how fast its form arises is unknown, and charge 0 wasn't started from it. A hop moves an O or H by over 1.5 Å to another site, or changes what an H is bonded to. It keeps any trapped electrons at every minimum and saddle on its way, and in r²SCAN has a barrier back of at least 0.15 eV. Its barrier is r²SCAN's highest saddle over the start, with no zero-point energy or correction for images. Where it has several, those within 0.1 eV of that one were tested too, and some lower ones, as where its prefactor is large. Its rate adds the waiting time over any of them that lengthens the wait by a quarter or more in some method. An untested one may still be the slowest. A rate is along that one way, and counts no time in any minimum but the start. A hop's end may fall further. A single hop may be undone, so these aren't the activation energies of diffusion. Climbing-image nudged elastic bands (NEBs) ran towards the likeliest neighbouring minima. A saddle was sought at each hump, and any that converged was relaxed down both sides, until saddles, or NEBs with no hump, joined the two ends, or a few rounds had run. The lowest hops found are given, with each sort of end in turn. Rates are from harmonic transition-state theory with quantum modes and no thermal expansion, times Skodje and Truhlar's tunnelling factor for a parabolic barrier. A prefactor is one saddle's rate divided by exp(−barrier/kT), so it includes the zero-point energy, which the barrier leaves out. Every method's rate has r²SCAN's prefactor, in which any other mode within 15 cm⁻¹ of zero counts as 15. The modes are the whole cell's, at the lower cutoff. Structures and charges are r²SCAN's. In, Ga and Zn count as bonded to O within 2.65, 2.35 and 2.5 Å, and to H within 2.45, 2.2 and 2.25. A bond to O is broken or made if it passes that by 0.15 Å on both sides. Coordinates are in Å from the O, the vacant site, the H or the middle of two H.", "film's_making": "The film is modelled by 6 cubic, periodic and stoichiometric cells of 168 atoms, with no surface and no hydrogen of their own. A learned potential cooled each from a melt, at 10 K/ps from 1,900 to 700 K, at no pressure. 2 more of this film's cells were dropped for beginning to crystallise. r²SCAN relaxed the cells to zero pressure, though a cube keeps a shear stress of about 1 GPa, and aged them: it put a vacancy (neutral, and +2) or a proton at each O, or a hydride beside each metal atom, relaxed, undid that and relaxed again, and kept any form that was over 0.04 eV lower with no O–O or metal–metal bond. A wider search can still find lower ones. A sputtered or ALD film isn't made so, and its structure may differ.", "known_errors": "At 34 sites r²SCAN's search was repeated with twice the effort and another seed. Of their 50 lowest barriers, 37 stayed within 0.05 eV. The rest moved by a median of 24%, and three several-fold, mostly as the defect began in another form. At the full cutoff and with opposite finite differences, 12 hops' r²SCAN prefactors moved by 0.08 of a decade (root mean square; 20%), but the harmonic approximation itself wasn't tested. Converged again in cells eight times as large, in r²SCAN at the lower cutoff, 61 barriers moved by 0.10 eV (root mean square; 12% of their mean), and most where the defect rearranges the film widely. Nine more had saddles whose filled level lay over r²SCAN's conduction edge or within 0.3 eV of it, and at least four of those ionised. Even with their electrons kept at the defect, the nine fell by 25% on average (17% in HSE06 at those structures), and two by over 75%. At the same structures, 31 r²SCAN barriers differed in VASP by 0.05 eV (root mean square; 6%). Against the RPA at the same structures, 36 barriers of defects with H were on average 12% lower in r²SCAN, and 7 to 8% in HSE06 and DD-PBE0, while HISS's scattered by 12%. For 24 of bare vacancies, the root mean square difference was 5% in HSE06 and DD-PBE0, 10% in r²SCAN and 14% in HISS. ", "lab_check": "We found no measurement of single hops in a film, or of H⁻'s, so only H⁺'s long-range diffusion was tested. For H⁺ in crystalline In₂O₃, HSE06's diffusivity at 450 °C was 6 times the measured one, within our bar of 30 times, but its activation energy was 44% (0.21 eV) too high, which misses our bar of 25%. In amorphous InGaZnO₄, HSE06's diffusivity (a geometric mean of eight cells) was off from four measured ones by a factor of 12 (from the logarithms' root mean square), within the bar of 30, being about 12 times too low at 100 °C and 19 times too high at 400. Its activation energy was 54% (0.44 eV) over the slope through those four, which misses the bar of 25%, and the other methods' were 46 to 68% over. The search was widened after the first comparison, in which HSE06 had a factor of 14 and 61%. The four are from one study, by way of a later paper's figure, of films rich in H whose ratio we took to be 1:1:1, and don't lie on one line: deuterium's slope up to 200 °C is 0.89 eV, and H's from 300 °C is 1.29. In crystalline ZnO, where we set no bar as measured slopes disagree, HSE06's diffusivity at 300 °C was about 85 times two measured ones, which traps may lower. Models of films' anneals and transistors' drift that were built on like calculations have missed their tests against measurements.", "cell": {"atoms": "In40 Ga8 Zn24 O96", "side_Å": 12.97, "film's_density_g/cm³": 6.31}, "site": "cell 2, site 94, an O that was chosen at random, apart from its cell's others", "charges": [{"charge": "+1", "start": {"hydrogen_is": "a hydroxyl", "hydrogen": [{"nearest_O_Å": 1.002, "next_O_Å": 1.69, "between_those_O_Å": 2.67, "nearest_O's_metals": "In at 2.09 Å (6 O), In at 2.15 Å (6 O)", "Bader_charge_e": 0.62}]}, "search": "16 relaxations at neighbouring places, 32 NEBs and 34 saddles", "hops": [{"hop": "the proton moves to another O", "saddles_on_the_way": 2, "H_moves_Å": [2.4], "film's_change": {"furthest_move": "O by 1.02 Å", "move_over_0.5_Å": "1 O", "bonds_made": "1 In–O and 1 Zn–O"}, "saddle": {"its_unstable_mode_moves_most": "H", "hydrogen": [{"nearest_O_Å": 1.229, "next_O_Å": 1.24, "between_those_O_Å": 2.41, "nearest_O's_metals": "In at 2.11 Å (6 O), In at 2.26 Å (6 O), In at 2.35 Å (6 O)", "Bader_charge_e": 0.6}], "atoms_within_3.5_Å_of_the_moving_H_xyz": "H 0.00 0.00 0.00; O 0.74 0.01 0.98; O -0.71 0.50 -0.87; In 0.25 2.17 0.18; In 1.96 -1.71 0.90; In -2.71 0.48 0.57; In -0.30 0.28 -3.02; O -1.75 2.29 1.25; O 1.44 -2.86 -0.91; O 2.14 2.44 -0.73; In 1.61 0.62 2.98; O 3.33 -0.83 -0.65", "imaginary_wavenumber_cm⁻¹": 1095}, "end": {"hydrogen_is": "a hydroxyl", "hydrogen": [{"nearest_O_Å": 0.977, "next_O_Å": 1.99, "between_those_O_Å": 2.68, "nearest_O's_metals": "In at 2.16 Å (6 O), In at 2.24 Å (6 O)", "Bader_charge_e": 0.58}]}, "end_over_the_start_eV": {"r²SCAN": 0.26, "HSE06": 0.3, "DD-PBE0": 0.3, "HISS": 0.35, "HSE06, relaxed": 0.29}, "barrier_eV": {"r²SCAN": 0.58, "HSE06": 0.67, "DD-PBE0": 0.68, "HISS": 0.83, "HSE06, relaxed": 0.67}, "barrier's_range_across_methods": {"eV": 0.25, "percent_of_their_mean": 36}, "zero-point_change_eV": -0.17, "rates": {"100 °C": {"prefactor_THz": 3900.0, "log10_of_the_rate_per_second": {"r²SCAN": 7.7, "HSE06": 6.6, "DD-PBE0": 6.4, "HISS": 4.4, "HSE06, relaxed": 6.6}, "range_in_decades": 3.3, "H's_rate_over_D's": 5.0}, "250 °C": {"prefactor_THz": 850.0, "log10_of_the_rate_per_second": {"r²SCAN": 9.3, "HSE06": 8.5, "DD-PBE0": 8.4, "HISS": 7.0, "HSE06, relaxed": 8.5}, "range_in_decades": 2.4, "H's_rate_over_D's": 3.0}, "400 °C": {"prefactor_THz": 420.0, "log10_of_the_rate_per_second": {"r²SCAN": 10.3, "HSE06": 9.6, "DD-PBE0": 9.5, "HISS": 8.4, "HSE06, relaxed": 9.6}, "range_in_decades": 1.8, "H's_rate_over_D's": 2.3}}}, {"hop": "the proton moves to another O", "saddles_on_the_way": 1, "H_moves_Å": [2.0], "film's_change": {"furthest_move": "O by 0.90 Å", "move_over_0.5_Å": "2 O", "bonds_broken": "1 Zn–O", "bonds_made": "1 Zn–O"}, "saddle": {"its_unstable_mode_moves_most": "H", "hydrogen": [{"nearest_O_Å": 1.233, "next_O_Å": 1.28, "between_those_O_Å": 2.51, "nearest_O's_metals": "In at 2.14 Å (6 O), In at 2.19 Å (5 O), In at 2.38 Å (7 O)", "Bader_charge_e": 0.61}], "atoms_within_3.5_Å_of_the_moving_H_xyz": "H 0.00 0.00 0.00; O 0.90 0.16 0.83; O -0.96 -0.31 -0.79; Zn -1.98 -0.94 1.21; In -0.57 -2.35 -1.20; In 1.26 -1.82 1.55; O -0.71 -2.47 1.02; In 2.58 1.04 -0.26; O -1.25 0.18 2.54; O 1.88 0.47 -2.16; O 1.60 -2.30 -0.87; In -1.39 0.81 -2.73; In 0.67 1.62 2.70; O -0.62 2.67 -1.95; Zn 0.38 3.40 -0.29", "imaginary_wavenumber_cm⁻¹": 1159}, "end": {"hydrogen_is": "a hydroxyl", "hydrogen": [{"nearest_O_Å": 0.98, "next_O_Å": 2.26, "between_those_O_Å": 3.21, "nearest_O's_metals": "In at 2.19 Å (6 O), In at 2.30 Å (6 O), In at 2.35 Å (6 O)", "Bader_charge_e": 0.59}]}, "end_over_the_start_eV": {"r²SCAN": 0.53, "HSE06": 0.67, "DD-PBE0": 0.68, "HISS": 0.85, "HSE06, relaxed": 0.66}, "barrier_eV": {"r²SCAN": 0.83, "HSE06": 1.01, "DD-PBE0": 1.03, "HISS": 1.32, "HSE06, relaxed": 1.01}, "barrier's_range_across_methods": {"eV": 0.49, "percent_of_their_mean": 47}, "zero-point_change_eV": -0.2, "rates": {"100 °C": {"prefactor_THz": 50000.0, "log10_of_the_rate_per_second": {"r²SCAN": 5.5, "HSE06": 3.1, "DD-PBE0": 2.8, "HISS": -1.1, "HSE06, relaxed": 3.1}, "range_in_decades": 6.6, "H's_rate_over_D's": 4.5}, "250 °C": {"prefactor_THz": 10000.0, "log10_of_the_rate_per_second": {"r²SCAN": 8.0, "HSE06": 6.3, "DD-PBE0": 6.1, "HISS": 3.3, "HSE06, relaxed": 6.3}, "range_in_decades": 4.7, "H's_rate_over_D's": 2.9}, "400 °C": {"prefactor_THz": 4900.0, "log10_of_the_rate_per_second": {"r²SCAN": 9.5, "HSE06": 8.1, "DD-PBE0": 8.0, "HISS": 5.8, "HSE06, relaxed": 8.2}, "range_in_decades": 3.6, "H's_rate_over_D's": 2.3}}, "notes": ["Its prefactor is unusually large, as the modes are much softer at the saddle. The harmonic rate may be too high."]}, {"hop": "the proton moves to another O", "saddles_on_the_way": 2, "H_moves_Å": [2.17], "film's_change": {"furthest_move": "O by 0.98 Å", "move_over_0.5_Å": "1 O", "bonds_broken": "1 In–O", "bonds_made": "1 In–O and 1 Zn–O"}, "saddle": {"its_unstable_mode_moves_most": "H", "hydrogen": [{"nearest_O_Å": 1.153, "next_O_Å": 1.33, "between_those_O_Å": 2.46, "nearest_O's_metals": "In at 2.21 Å (6 O), In at 2.22 Å (5 O), In at 2.54 Å (5 O), In at 2.58 Å (6 O)", "Bader_charge_e": 0.6}], "atoms_within_3.5_Å_of_the_moving_H_xyz": "H 0.00 0.00 0.00; O -0.03 -1.09 0.39; O 0.32 1.12 -0.64; In 1.79 -0.24 -1.25; In 1.34 1.95 1.06; In -2.19 -1.40 0.04; O 2.64 0.31 0.67; O 0.06 1.26 2.60; In -0.30 -0.74 2.89; O -2.95 0.51 0.28; In 1.08 -2.97 0.76; O 1.12 -1.44 -2.94; O -2.18 -1.46 2.28", "imaginary_wavenumber_cm⁻¹": 773}, "end": {"hydrogen_is": "a hydroxyl", "hydrogen": [{"nearest_O_Å": 0.97, "next_O_Å": 2.4, "between_those_O_Å": 2.85, "nearest_O's_metals": "In at 2.18 Å (5 O), In at 2.30 Å (6 O), In at 2.33 Å (6 O)", "Bader_charge_e": 0.56}]}, "end_over_the_start_eV": {"r²SCAN": 0.94, "HSE06": 1.01, "DD-PBE0": 1.01, "HISS": 1.1, "HSE06, relaxed": 1.0}, "barrier_eV": {"r²SCAN": 1.12, "HSE06": 1.17, "DD-PBE0": 1.19, "HISS": 1.32, "HSE06, relaxed": 1.15}, "barrier's_range_across_methods": {"eV": 0.2, "percent_of_their_mean": 17}, "zero-point_change_eV": -0.15, "rates": {"100 °C": {"prefactor_THz": 2400.0, "log10_of_the_rate_per_second": {"r²SCAN": 0.3, "HSE06": -0.5, "DD-PBE0": -0.6, "HISS": -2.4, "HSE06, relaxed": -0.2}, "range_in_decades": 2.8, "H's_rate_over_D's": 2.7}, "250 °C": {"prefactor_THz": 860.0, "log10_of_the_rate_per_second": {"r²SCAN": 4.2, "HSE06": 3.6, "DD-PBE0": 3.5, "HISS": 2.2, "HSE06, relaxed": 3.8}, "range_in_decades": 2.0, "H's_rate_over_D's": 2.1}, "400 °C": {"prefactor_THz": 510.0, "log10_of_the_rate_per_second": {"r²SCAN": 6.4, "HSE06": 5.9, "DD-PBE0": 5.8, "HISS": 4.8, "HSE06, relaxed": 6.1}, "range_in_decades": 1.5, "H's_rate_over_D's": 1.8}}}]}, {"charge": "−1", "start": {"hydrogen_is": "H on metal", "hydrogen": [{"nearest_O_Å": 2.579, "its_metals": "Zn at 1.71 Å (3 O), In at 1.90 Å (5 O)", "Bader_charge_e": -0.43}]}, "search": "22 relaxations at neighbouring places, 17 NEBs and 23 saddles", "ionising": "It can give electrons to the conduction band, as it becomes a hydroxyl. In r²SCAN the lowest such way found has its top 1.05 eV over the start. That is only an upper bound, and has no rate, since the band lies well over its true edge at this k-point.", "hops": [{"hop": "H moves among the metals", "saddles_on_the_way": 2, "H_moves_Å": [3.63], "film's_change": {"furthest_move": "In by 1.57 Å", "move_over_0.5_Å": "2 In, 4 Zn and 6 O", "bonds_broken": "3 In–O and 5 Zn–O", "bonds_made": "4 In–O and 5 Zn–O"}, "saddle": {"its_unstable_mode_moves_most": "H", "hydrogen": [{"nearest_O_Å": 2.171, "its_metals": "Zn at 1.71 Å (4 O), In at 2.17 Å (5 O)", "Bader_charge_e": -0.41}], "atoms_within_3.5_Å_of_the_moving_H_xyz": "H 0.00 0.00 0.00; Zn 1.64 -0.39 -0.29; In -0.40 0.55 -2.06; O -1.44 -0.89 1.36; O 1.41 1.42 -1.18; Zn 0.35 0.26 2.48; O 2.11 -0.56 1.60; O 0.64 -1.34 -2.27; O -2.28 -0.23 -1.84; In -2.44 -1.65 -0.33; In 0.61 3.01 0.01; O -1.00 2.55 -1.43; Zn -2.69 0.30 2.12", "imaginary_wavenumber_cm⁻¹": 175}, "end": {"hydrogen_is": "H on metal", "hydrogen": [{"nearest_O_Å": 2.711, "its_metals": "Zn at 1.61 Å (3 O), In at 1.89 Å (6 O)", "Bader_charge_e": -0.43}]}, "end_over_the_start_eV": {"r²SCAN": -1.01, "HSE06": -1.03, "DD-PBE0": -1.04, "HISS": -1.2, "HSE06, relaxed": -1.04}, "barrier_eV": {"r²SCAN": 0.6, "HSE06": 0.56, "DD-PBE0": 0.56, "HISS": 0.48, "HSE06, relaxed": 0.56}, "barrier's_range_across_methods": {"eV": 0.12, "percent_of_their_mean": 22}, "zero-point_change_eV": 0.0, "rates": {"100 °C": {"prefactor_THz": 45.0, "log10_of_the_rate_per_second": {"HSE06": 6.1, "DD-PBE0": 6.1, "HISS": 7.2, "HSE06, relaxed": 6.1}, "range_in_decades": 1.1, "H's_rate_over_D's": 1.4}, "250 °C": {"prefactor_THz": 47.0, "log10_of_the_rate_per_second": {"HSE06": 8.3, "DD-PBE0": 8.3, "HISS": 9.1, "HSE06, relaxed": 8.3}, "range_in_decades": 0.8, "H's_rate_over_D's": 1.3}, "400 °C": {"prefactor_THz": 48.0, "log10_of_the_rate_per_second": {"HSE06": 9.5, "DD-PBE0": 9.5, "HISS": 10.1, "HSE06, relaxed": 9.5}, "range_in_decades": 0.6, "H's_rate_over_D's": 1.2}}, "notes": ["At the saddle, in r²SCAN, the highest filled level lies over the conduction edge or within 0.3 eV of it, so in a larger cell the band may take its electrons."]}]}], "note_on_the_runs": "A run of rough relaxations has up to four, with the time of all and the steps of the longest.", "run_times": ["rough r²SCAN relaxations of a search, in our DFT code, 10 runs (169 atoms): 131 to 481 s each on 8 vCPUs (AMD EPYC).", "rough r²SCAN bands, with their saddles and descents, in our DFT code, 49 runs (169 atoms): 141 to 2,709 s each on 8 vCPUs (AMD EPYC).", "r²SCAN saddle search and single point, in our DFT code, 5 runs (169 atoms): 286 to 823 s each on 8 vCPUs (AMD EPYC).", "single points in HSE06, DD-PBE0, HISS, with the search for lower states, in our DFT code, 8 runs (169 atoms): 37 to 107 s each on one H200.", "HSE06 saddle search and single point, in our DFT code, 4 runs (169 atoms): 36 to 45 s each on one H200.", "r²SCAN relaxation and single point, in our DFT code, 4 runs (169 atoms): 251 to 318 s each on 8 vCPUs (AMD EPYC).", "HSE06 relaxation and single point, in our DFT code, 4 runs (169 atoms): 22 to 35 s each on one H200.", "the whole cell's rough r²SCAN force constants, by finite differences, in our DFT code, 6 runs (169 atoms): 176 to 229 s each on one H200."]}